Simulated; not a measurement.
{"material": "AlN with Zn on 16.7% of the cation sites and V on 8.33% of the cation sites, stress-free", "wanted": "its permittivity, stiffness and piezoelectric constants", "series": ["AlN with 8 X on cation sites and 4 V on cation sites, in a cell of 48 formula units, stress-free: the element X changes", "AlN with 8 Zn on cation sites and 4 X on cation sites, in a cell of 48 formula units, stress-free: the element X changes", "AlN with 2n Zn on cation sites and n V on cation sites, in a cell of 48 formula units, stress-free: the number n changes"], "method": "Plane-wave PAW DFT in our DFT code, at 0 K, in a neutral periodic cell of 48 formula units, Al36Zn8V4N48, with a smooth cutoff centred at 570 eV (510 in HSE06). Structures were searched with the learned potential PET-MAD, and relaxed on the forces of r²SCAN+rVV10. The cations are in one fixed quasi-random arrangement. The cell's a and c are relaxed, and it keeps its hexagonal shape. Values in r²SCAN, PBEsol, LDA and HSE06 are each relaxed again in that functional, on its own lattice. Gaps are between the last filled and the first empty level on four k-points that include Γ, after a search for lower electronic states. Optical permittivities and Born charges are by perturbation theory, on k-points that our DFT code refines. The ions' harmonic response, the stiffness and the Berry phases are by finite differences on the k-point (¼, ¼, ¼), and in HSE06 on those four points.", "definitions": "Permittivities are relative and at fixed strain, stiffnesses are at fixed field, and piezoelectric constants are the proper ones. All are those of one domain, with no part from moving walls, hopping defects or a change of phase. Axis 3 is c, from a cation to the anion that it bonds along c, and the tensors are averaged about it. d33f = e33/C33 and e31f = e31 − e33·C13/C33 are a clamped film's, kt² = e33²/(e33² + ε₀·ε33·C33), and the sound speed is the longitudinal one at open circuit. The effective polar frequency is that at which one vibration with all the Born charges' strength would give the ions' part of the permittivity. The shifts are means along axis 3, for a field or a strain along it, and linearity is tested only there. Coordinations are Hoppe's effective ones.", "known_errors": ["Mean errors of r²SCAN+rVV10 against measurements at room temperature, with marks that were set beforehand: undoped wurtzites' stiffness, 5% on 15 values (mark 10%); undoped wurtzites' piezoelectric constants, 17% on 6 values (mark 20%); undoped wurtzites' static permittivity, 8% on 5 values (mark 15%); AlScN's stiffness, 5% on 14 values (mark 10%) and 8% on 6 changes with doping (mark 50%); AlScN's piezoelectric constants e, 10% on 11 values (mark 20%) and 22% on 2 changes with doping (mark 50%); AlScN's piezoelectric constants d, 13% on 7 values (mark 30%); d33 in wurtzite alloys other than AlScN, 57% on 4 values (mark 30%), which misses; their gain in d33, 37% on 6 changes with doping (mark 50%); AlN alloys' coupling, 36% on 7 values (mark 30%) and 65% on 2 changes with doping (mark 50%), which misses; AlN alloys' sound speed, 6% on 5 values (mark 7%) and 20% on 3 changes with doping (mark 50%); AlN alloys' static permittivity, 19% on 8 values (mark 20%); wurtzites' optical permittivity, 12% on 11 values (mark 10%) and 37% on 5 changes with doping (mark 50%), which misses.", "For AlN and its alloys alone, the sizes were off by these amounts: static permittivity −35 to +15% (9 values); constants e −13 to +24% (14 values); constants d −22 to +28% (9 values); coupling −4 to +94% (7 values); stiffness −16 to +14% (19 values); optical permittivity −6 to −3% (3 values).", "Most alloys' measured values are films' or resonators', and laboratories differ by up to about half, so that error may not all be the method's. Strained films, GaN's piezoelectric constants and hosts other than AlN, GaN and ZnO weren't checked against measurements.", "Against denser k-meshes, in three alloys, the semilocal permittivities, stiffnesses and e33 moved by 0.2% at most, and the shears' e by under 2%.", "In 8 polar cells VASP, along our DFT code's patterns of shifts, differed on average by 12.6% in the ions' part of ε33, 1.2% in e33 and 0.3% in C33.", "In 12 nitride alloys, the standard deviation between two or three quasi-random arrangements was 0 to 8% in e33, 1 to 12% in d33f and 0 to 5% in ε33."], "doubts": ["Some of these results are doubtful; see the notes after them."], "phases": {"wurtzite": {"static_permittivity_33": {"r²SCAN+rVV10": 11.54, "r²SCAN": 11.6, "PBEsol": 12.54, "LDA": 12.22, "HSE06": 11.35}, "static_permittivity_11": {"r²SCAN+rVV10": 9.68, "r²SCAN": 9.73, "PBEsol": 10.43, "LDA": 10.19, "HSE06": 9.5}, "optical_permittivity_33": {"r²SCAN+rVV10": 5.6, "r²SCAN": 5.56, "PBEsol": 6.22, "LDA": 6.17, "HSE06": 5.1}, "optical_permittivity_11": {"r²SCAN+rVV10": 5.23, "r²SCAN": 5.2, "PBEsol": 5.77, "LDA": 5.71, "HSE06": 4.84}, "e33_C_per_m2": {"r²SCAN+rVV10": 1.39, "r²SCAN": 1.33, "PBEsol": 1.48, "LDA": 1.55, "HSE06": 1.34}, "e31_C_per_m2": {"r²SCAN+rVV10": -0.48, "r²SCAN": -0.45, "PBEsol": -0.52, "LDA": -0.55, "HSE06": -0.44}, "e15_C_per_m2": {"r²SCAN+rVV10": -0.23, "r²SCAN": -0.21, "PBEsol": -0.25, "LDA": -0.27, "HSE06": -0.22}, "d33_pm_per_V": {"r²SCAN+rVV10": 5.5, "r²SCAN": 5.3, "PBEsol": 6.6, "LDA": 6.6, "HSE06": 5.4}, "d31_pm_per_V": {"r²SCAN+rVV10": -2.2, "r²SCAN": -2.1, "PBEsol": -2.7, "LDA": -2.7, "HSE06": -2.1}, "d15_pm_per_V": {"r²SCAN+rVV10": -2.3, "r²SCAN": -2.1, "PBEsol": -2.8, "LDA": -2.9, "HSE06": -2.1}, "d33f_pm_per_V": {"r²SCAN+rVV10": 4.08, "r²SCAN": 3.91, "PBEsol": 4.69, "LDA": 4.68, "HSE06": 3.98}, "e31f_C_per_m2": {"r²SCAN+rVV10": -0.93, "r²SCAN": -0.88, "PBEsol": -1.04, "LDA": -1.1, "HSE06": -0.88}, "thickness_coupling_kt2_percent": {"r²SCAN+rVV10": 5.2, "r²SCAN": 4.8, "PBEsol": 5.9, "LDA": 6.3, "HSE06": 5.0}, "C33_GPa": {"r²SCAN+rVV10": 340, "r²SCAN": 339, "PBEsol": 315, "LDA": 331, "HSE06": 337}, "C11_GPa": {"r²SCAN+rVV10": 354, "r²SCAN": 352, "PBEsol": 330, "LDA": 348, "HSE06": 353}, "C12_GPa": {"r²SCAN+rVV10": 138, "r²SCAN": 135, "PBEsol": 134, "LDA": 143, "HSE06": 135}, "C13_GPa": {"r²SCAN+rVV10": 111, "r²SCAN": 108, "PBEsol": 110, "LDA": 118, "HSE06": 110}, "C44_GPa": {"r²SCAN+rVV10": 100, "r²SCAN": 101, "PBEsol": 91, "LDA": 95, "HSE06": 101}, "sound_speed_along_c_km_per_s": {"r²SCAN+rVV10": 9.67, "r²SCAN": 9.66, "PBEsol": 9.36, "LDA": 9.5, "HSE06": 9.62}, "gap_eV": {"r²SCAN+rVV10": 0.57, "r²SCAN": 0.58, "PBEsol": 0.44, "LDA": 0.4, "HSE06": 1.72}, "lattice_constants_A": {"r²SCAN+rVV10": [3.134, 5.023], "r²SCAN": [3.138, 5.032], "PBEsol": [3.139, 5.03], "LDA": [3.113, 4.988], "HSE06": [3.137, 5.023]}, "what_explains_them_in_r²SCAN+rVV10": {"c_over_a": 1.603, "mean_u": 0.3801, "least_and_most_buckling_of_a_column_A": [0.47, 0.72], "volume_per_cation_site_A3": 21.36, "density_g_per_cm3": 3.84, "by_element": {"Al": {"coordination": 3.9, "bond_A": 1.887, "bader_charge_e": 2.5, "born_charge_11_33_e": [2.66, 2.8], "shift_against_N_pm_per_MV_per_cm": 0.25, "shift_against_N_pm_per_percent_of_strain": 0.95}, "Zn": {"coordination": 3.9, "bond_A": 2.011, "bader_charge_e": 1.11, "born_charge_11_33_e": [1.8, 2.03], "shift_against_N_pm_per_MV_per_cm": 0.29, "shift_against_N_pm_per_percent_of_strain": 1.12}, "V": {"coordination": 3.9, "bond_A": 1.819, "bader_charge_e": 2.0, "born_charge_11_33_e": [3.1, 3.74], "shift_against_N_pm_per_MV_per_cm": 0.16, "shift_against_N_pm_per_percent_of_strain": 1.02}, "N": {"coordination": 3.8, "bond_A": 1.894, "bader_charge_e": -2.23, "born_charge_11_33_e": [-2.55, -2.75]}}, "largest_shear_stress_that_the_held_shape_leaves_GPa": 0.4, "effective_polar_frequency_11_33_per_cm": [610, 564], "ions'_part_of_the_permittivity_33": {"linear": 5.94, "between fields of ±1 MV/cm": 5.94}, "with_the_ions_clamped": {"e33_C_per_m2": -0.65, "C33_GPa": 453}, "ions'_part_of_e33_C_per_m2": {"linear": 2.03, "between strains of ±0.5%": 2.04}}}}, "changes": {"from": "AlN, stress-free", "the wurtzite phase's static permittivity along c": {"r²SCAN+rVV10": 2.39, "r²SCAN": 2.43, "PBEsol": 2.75, "LDA": 2.69, "HSE06": 2.2, "methods_agree_on_the_sign": "yes"}, "the wurtzite phase's e33, in C/m²": {"r²SCAN+rVV10": -0.12, "r²SCAN": -0.13, "PBEsol": -0.11, "LDA": -0.09, "HSE06": -0.19, "methods_agree_on_the_sign": "yes"}, "the wurtzite phase's d33 with its plane clamped, in pm/V": {"r²SCAN+rVV10": 0.16, "r²SCAN": 0.1, "PBEsol": 0.21, "LDA": 0.25, "HSE06": -0.04, "methods_agree_on_the_sign": "too close to tell"}, "the wurtzite phase's thickness coupling kt², in %": {"r²SCAN+rVV10": -1.6, "r²SCAN": -1.6, "PBEsol": -1.7, "LDA": -1.6, "HSE06": -2.1, "methods_agree_on_the_sign": "yes"}, "the wurtzite phase's C33, in GPa": {"r²SCAN+rVV10": -44, "r²SCAN": -45, "PBEsol": -39, "LDA": -40, "HSE06": -44, "methods_agree_on_the_sign": "yes"}}, "r²SCAN+rVV10_structure_of_the_wurtzite_phase": {"cell_A": [[9.401, 0.0, 0.0], [0.0, 10.855, 0.0], [0.0, 0.0, 10.047]], "fractional_positions": {"Al": "0.9989 0.0003 0.9987; 0.1631 0.2501 0.9981; 0.9987 0.1653 0.2475; 0.1599 0.4134 0.2513; 0.9993 0.0009 0.4996; 0.1639 0.2504 0.4951; 0.9961 0.1653 0.7517; 0.1610 0.4177 0.7539; 0.9976 0.4989 0.9997; 0.0006 0.6601 0.2532; 0.1675 0.9233 0.2545; 0.9977 0.4973 0.5024; 0.1614 0.7526 0.4966; 0.9960 0.6639 0.7512; 0.1636 0.9221 0.7553; 0.3336 0.1687 0.2537; 0.5002 0.4134 0.2536; 0.5004 0.2492 0.4935; 0.3313 0.4971 0.9976; 0.5041 0.7516 0.9905; 0.5001 0.9265 0.2559; 0.5012 0.7528 0.4961; 0.5031 0.9210 0.7525; 0.8307 0.2480 0.9991; 0.6672 0.1658 0.2515; 0.6685 0.9998 0.4986; 0.8336 0.2494 0.4997; 0.6703 0.1638 0.7501; 0.8331 0.4151 0.7496; 0.6689 0.5010 0.9943; 0.8358 0.7510 0.9927; 0.8327 0.9223 0.2524; 0.6694 0.4939 0.5038; 0.8380 0.7531 0.4997; 0.6712 0.6650 0.7507; 0.8341 0.9176 0.7518", "Zn": "0.1586 0.7545 0.9939; 0.3353 0.9967 0.0028; 0.5079 0.2495 0.0035; 0.3323 0.0024 0.4968; 0.5066 0.4152 0.7600; 0.3323 0.4916 0.4979; 0.6676 0.0010 0.0011; 0.8419 0.4099 0.2546", "V": "0.3326 0.1688 0.7457; 0.3311 0.6681 0.2499; 0.3330 0.6671 0.7501; 0.6678 0.6675 0.2475", "N": "0.0004 0.9972 0.1900; 0.1672 0.2496 0.1868; 0.9992 0.1655 0.4383; 0.1548 0.4136 0.4370; 0.9995 0.0012 0.6881; 0.1656 0.2521 0.6891; 0.0001 0.1681 0.9394; 0.1655 0.4169 0.9411; 0.0092 0.5047 0.1851; 0.1734 0.7466 0.2030; 0.9989 0.6644 0.4413; 0.1551 0.9120 0.4397; 0.0005 0.4997 0.6916; 0.1688 0.7497 0.6899; 0.9904 0.6591 0.9364; 0.1583 0.9229 0.9364; 0.3333 0.0021 0.2039; 0.5001 0.2506 0.2037; 0.3306 0.1786 0.4397; 0.5104 0.4155 0.4390; 0.3330 0.0044 0.7014; 0.4970 0.2406 0.6861; 0.3256 0.1762 0.9185; 0.4998 0.4282 0.9564; 0.3306 0.5062 0.1946; 0.4979 0.7489 0.1895; 0.3331 0.6761 0.4281; 0.5100 0.9109 0.4409; 0.3212 0.5140 0.6999; 0.4978 0.7455 0.6860; 0.3403 0.6619 0.9295; 0.5006 0.9068 0.9328; 0.6666 0.9987 0.2036; 0.8325 0.2400 0.1863; 0.6685 0.1658 0.4431; 0.8334 0.4161 0.4518; 0.6683 0.9976 0.6874; 0.8349 0.2497 0.6887; 0.6755 0.1703 0.9304; 0.8329 0.4163 0.9408; 0.6589 0.5158 0.1915; 0.8312 0.7465 0.1923; 0.6679 0.6650 0.4306; 0.8351 0.9154 0.4406; 0.6754 0.5056 0.6887; 0.8330 0.7504 0.6870; 0.6689 0.6676 0.9402; 0.8443 0.9104 0.9368"}}, "notes_on_the_results": {"doubts": ["In r²SCAN+rVV10, r²SCAN, PBEsol and LDA the wurtzite phase's gap is under 0.6 eV, where a functional's error in the gap can weigh heavily on the responses."]}, "run_times": ["one phase's search with PET-MAD, and its r²SCAN+rVV10 relaxations in our DFT code, 2 runs (96 atoms): 76 to 108 s each on 8 vCPUs (AMD EPYC).", "r²SCAN+rVV10 relaxations and responses to fields and strains, for 1 phase, in our DFT code (96 atoms): 74 s on one H200.", "the phases relaxed again in r²SCAN, in our DFT code, with steps from PET-MAD (96 atoms): 35 s on 8 vCPUs (AMD EPYC).", "r²SCAN relaxations and responses to fields and strains, for 1 phase, in our DFT code (96 atoms): 37 s on one H200.", "the phases relaxed again in PBEsol, in our DFT code, with steps from PET-MAD (96 atoms): 66 s on 8 vCPUs (AMD EPYC).", "PBEsol relaxations and responses to fields and strains, for 1 phase, in our DFT code (96 atoms): 47 s on one H200.", "the phases relaxed again in LDA, in our DFT code, with steps from PET-MAD (96 atoms): 46 s on 8 vCPUs (AMD EPYC).", "LDA relaxations and responses to fields and strains, for 1 phase, in our DFT code (96 atoms): 32 s on one H200.", "HSE06 relaxations and responses to fields and strains, for 1 phase, in our DFT code (96 atoms): 135 s on one H200."]}